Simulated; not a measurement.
{"formula": "Fe3PtSb8", "space_group": "P2/m", "property": "altermagnetism and spin splitting", "method": {"name": "r²SCAN", "program": "dft", "known_error": "Its classing of a given order agreed with a second analysis for all 137 antiferromagnets in our tests, so it is as sure as the calculated order and structure."}, "notes": ["The values leave out spin–orbit coupling.", "The remaining notes are on the crystal's structure and ground state.", "r²SCAN puts the magnetic metals Cr, Fe and Co too low in energy beside many of their compounds, so one that has been made can seem unstable, most of all where that element is among its competing phases.", "r²SCAN can give a metal moments that are too large, or that the real one lacks, and can choose the wrong order."], "caution": "The crystal's structure or ground state is in some doubt; see the notes after the results.", "structure": {"cell": {"a": 5.6, "b": 3.559, "c": 13.079, "beta": 89.72}, "sites": [["Fe", "1a", 0, 0, 0], ["Fe", "2n", 0.4998, 0.5, 0.7509], ["Pt", "1c", 0, 0, 0.5], ["Sb", "2m", 0.2023, 0, 0.6863], ["Sb", "2m", 0.2065, 0, 0.1794], ["Sb", "2n", 0.3029, 0.5, 0.9282], ["Sb", "2n", 0.3137, 0.5, 0.4254]], "relaxed_in": "r²SCAN", "starting_structure": "a calculated one, made by putting other elements into a structure from the Materials Project or the Crystallography Open Database and relaxing it with the learned potential PET-OMat"}, "values": {"is_altermagnet": false, "largest_spin_moment_within_a_sphere_μB": 2.09}, "ground_state": {"method": "r²SCAN", "program": "dft", "energy_above_hull_meV_per_atom": 71, "magnetic_order": "antiferromagnetic", "kind_of_order_is_decided_in_this_method": false}, "notes_on_the_results": {"notes": ["In the calculated order, spins are parallel out to 4.64 Å, and opposed in all of the Fe1–Fe2 pairs at 4.66 Å and in all of the Fe1–Fe1 pairs at 5.60 Å. An element's sites are numbered as they come in the structure. The real crystal's pattern can be another.", "It isn't an altermagnet, since a translation takes one spin's atoms to the other's, which makes the two spins' bands the same at every k-point. None of the orders that were searched is one.", "The remaining notes are on the crystal's structure and ground state.", "The magnetic order is undecided, since the lowest states are too close to rank with confidence."]}}